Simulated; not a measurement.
{"formula": "YFe3Si2", "space_group": "P6_3/mmc", "property": "electric field gradients and quadrupole couplings", "method": {"name": "r²SCAN", "program": "dft", "known_error": "In our tests on 74 crystals, none a known magnet or with a U, 83 quadrupole couplings lay typically 10% from the measured ones, but small ones can be far off, and in four salts with nearly degenerate d orbitals Fe's Mössbauer splittings were mostly 1.6 to 3 times too large."}, "notes": ["The gradients are for atoms at rest. Vzz is the tensor's principal value of largest size. A site's number counts its element's sites in the structure's order.", "The gradients are those of the magnetic state, whose order, uneven filling of the orbitals or slight distortion can give a site a gradient or an asymmetry that the structure's symmetry forbids. Where it makes a site's atoms differ, the largest is given.", "The remaining notes are on the crystal's structure and ground state.", "r²SCAN can give a metal moments that are too large, or that the real one lacks, and can choose the wrong order."], "caution": "Some of these results are doubtful; see the notes after them.", "values": {"sites": {"Y": {"Vzz_1e21_V_per_m2": -3.07, "asymmetry": 0.0}, "Fe1": {"Vzz_1e21_V_per_m2": 4.77, "asymmetry": 0.0, "Vzz_axis": "along c"}, "Fe2": {"Vzz_1e21_V_per_m2": 1.55, "asymmetry": 0.0, "Vzz_axis": "along c (towards a neighbouring Si)"}, "Si": {"Vzz_1e21_V_per_m2": 0.6, "asymmetry": 0.0}}}, "structure": {"cell": {"a": 3.954, "c": 13.267}, "sites": [["Y", "2b", 0, 0, 0.25], ["Fe", "2a", 0, 0, 0], ["Fe", "4f", "1/3", "2/3", 0.0703], ["Si", "4f", "1/3", "2/3", 0.6059]], "relaxed_in": "r²SCAN", "starting_structure": "a calculated one from the Alexandria database"}, "ground_state": {"method": "r²SCAN", "program": "dft", "energy_above_hull_meV_per_atom": 0, "magnetic_order": "ferromagnetic"}, "notes_on_the_results": {"notes": ["At Fe2, a coarser mesh of k-points changes the gradient by 7%.", "By Löwdin's projections, Fe1's d orbitals hold 6.68 electrons, and dxy + dx²−y² − (dxz + dyz)/2 − dz² is +0.03, with z along the axis of Vzz; Fe2's d orbitals hold 6.97 electrons, and dxy + dx²−y² − (dxz + dyz)/2 − dz² is +0.01, with z along the axis of Vzz. These counts move charge from anions to cations, so they compare only between sites with like neighbours, and to about 0.03 electron. A positive imbalance makes Vzz more positive, but uneven p orbitals, which aren't counted, often outweigh it.", "At Y and Si, a coarser mesh of k-points may change the gradient by up to a quarter, or by 0.04 × 10²¹ V/m² where it is small."]}, "run_times": {"this_property": ["r²SCAN single point with electric field gradients, 2 runs (12 atoms, spin-polarised): 21 s (676 k-points) and 46 s (1,280 k-points) on 16 vCPUs (AMD EPYC).", "r²SCAN single point (12 atoms, 676 k-points, spin-polarised): 21 s on 16 vCPUs (AMD EPYC).", "Together these used 23 vCPU-minutes."]}}